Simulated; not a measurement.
{"series": "The ions of ZrCpX, in the gas", "what_changes": "the ligand X", "about": "These values are gathered from the members' own records, and the series may have further members that aren't given here. A pair of members is compared in the methods that have both. The methods disagree on it if two put it in opposite orders, each by more than any stated margin, and it's otherwise too close to tell if one is within that margin. Signs are counted likewise. A percentage is null where the mean size is within the margin. Agreement between methods doesn't show that they're right.", "quantities": [{"quantity": "the vertical ionisation energy, in eV", "methods_and_checks": ["Single points in PySCF, in a triple-zeta basis with diffuse functions (quadruple zeta for CCSD(T)), on ωB97X-D3(BJ) structures, with a shared spin–orbit shift and, unless the value is vertical, zero-point energy. A member may never have been made. The check that follows covers only the members that are marked as within it. On 24 measured vertical ionisation energies of transition metals' compounds (d⁰ and d¹⁰ halides and oxides, metallocenes and two carbonyls), ωB97M-V is off by a mean of 0.22 eV (2.3%), which passes the limit of 5% that was set beforehand, as do its trends."], "members": [{"member": "ZrCp2 (X = Cp)", "ωB97M-V": 5.26, "PBE0-D3(BJ)": 5.34, "r²SCAN-D4": 5.42, "B2GP-PLYP-D3(BJ)": 5.27}, {"member": "ZrCpH (X = H)", "ωB97M-V": 6.05, "PBE0-D3(BJ)": 6.18, "r²SCAN-D4": 6.28, "B2GP-PLYP-D3(BJ)": 6.16, "CCSD(T)": 6.24}, {"member": "ZrCpMe (X = Me)", "ωB97M-V": 5.8, "PBE0-D3(BJ)": 5.92, "r²SCAN-D4": 6.02, "B2GP-PLYP-D3(BJ)": 5.93, "CCSD(T)": 6.03}, {"member": "ZrCpF (X = F)", "ωB97M-V": 6.0, "PBE0-D3(BJ)": 6.16, "r²SCAN-D4": 6.25, "B2GP-PLYP-D3(BJ)": 6.14, "CCSD(T)": 6.21}, {"member": "ZrCpCl (X = Cl)", "ωB97M-V": 6.23, "PBE0-D3(BJ)": 6.35, "r²SCAN-D4": 6.45, "B2GP-PLYP-D3(BJ)": 6.34, "CCSD(T)": 6.42}, {"member": "ZrCpBr (X = Br)", "ωB97M-V": 6.26, "PBE0-D3(BJ)": 6.36, "r²SCAN-D4": 6.46, "B2GP-PLYP-D3(BJ)": 6.34, "CCSD(T)": 6.43}, {"member": "ZrCp(NH2) (X = NH2, amido)", "ωB97M-V": 5.63, "PBE0-D3(BJ)": 5.76, "r²SCAN-D4": 5.87, "B2GP-PLYP-D3(BJ)": 5.74, "CCSD(T)": 5.83}, {"member": "ZrCp(NMe2) (X = NMe2, dimethylamido)", "ωB97M-V": 5.41, "PBE0-D3(BJ)": 5.53, "r²SCAN-D4": 5.63, "B2GP-PLYP-D3(BJ)": 5.49, "CCSD(T)": 5.58}, {"member": "ZrCp(OH) (X = OH, hydroxo)", "ωB97M-V": 5.66, "PBE0-D3(BJ)": 5.82, "r²SCAN-D4": 5.94, "B2GP-PLYP-D3(BJ)": 5.81, "CCSD(T)": 5.89}], "agreement": {"margin": 0.05, "all methods": {"on_each_member's_sign": {"agree": 9, "disagree": 0}, "on_each_pair's_order": {"agree": 33, "disagree": 0, "too_close_to_tell": 3}}, "PBE0-D3(BJ) against ωB97M-V": {"on_each_member's_sign": {"agree": 9, "disagree": 0}, "on_each_pair's_order": {"agree": 33, "disagree": 0, "too_close_to_tell": 3}, "mean_difference": 0.124, "mean_absolute_difference_as_percent_of_the_mean_size": 2.1, "mean_absolute_difference_in_changes_between_members_as_percent_of_their_mean_size": 6.9}, "r²SCAN-D4 against ωB97M-V": {"on_each_member's_sign": {"agree": 9, "disagree": 0}, "on_each_pair's_order": {"agree": 33, "disagree": 0, "too_close_to_tell": 3}, "mean_difference": 0.224, "mean_absolute_difference_as_percent_of_the_mean_size": 3.9, "mean_absolute_difference_in_changes_between_members_as_percent_of_their_mean_size": 8.9}, "B2GP-PLYP-D3(BJ) against ωB97M-V": {"on_each_member's_sign": {"agree": 9, "disagree": 0}, "on_each_pair's_order": {"agree": 33, "disagree": 0, "too_close_to_tell": 3}, "mean_difference": 0.102, "mean_absolute_difference_as_percent_of_the_mean_size": 1.8, "mean_absolute_difference_in_changes_between_members_as_percent_of_their_mean_size": 11.0}, "CCSD(T) against ωB97M-V": {"on_each_member's_sign": {"agree": 8, "disagree": 0}, "on_each_pair's_order": {"agree": 25, "disagree": 0, "too_close_to_tell": 3}, "mean_difference": 0.199, "mean_absolute_difference_as_percent_of_the_mean_size": 3.4, "mean_absolute_difference_in_changes_between_members_as_percent_of_their_mean_size": 7.7}}}, {"quantity": "the adiabatic ionisation energy, in eV", "methods_and_checks": ["Single points in PySCF, in a triple-zeta basis with diffuse functions (quadruple zeta for CCSD(T)), on ωB97X-D3(BJ) structures, with a shared spin–orbit shift and, unless the value is vertical, zero-point energy. A member may never have been made. Each ion has the lowest form that any start reached. Other isomers weren't searched for, and may lie lower. The check that follows covers only the members that are marked as within it. On 23 measured adiabatic ionisation energies of transition metals' compounds (small oxides, carbonyls, Cp compounds and three monofluorides), ωB97M-V is off by a mean of 0.22 eV (2.9%), which passes the limit of 5% that was set beforehand, as do its trends."], "members": [{"member": "ZrCp2 (X = Cp)", "ωB97M-V": 5.2, "PBE0-D3(BJ)": 5.25, "r²SCAN-D4": 5.32, "B2GP-PLYP-D3(BJ)": 5.19}, {"member": "ZrCpH (X = H)", "ωB97M-V": 5.94, "PBE0-D3(BJ)": 5.96, "r²SCAN-D4": 6.02, "B2GP-PLYP-D3(BJ)": 5.99, "CCSD(T)": 6.04}, {"member": "ZrCpMe (X = Me)", "ωB97M-V": 5.72, "PBE0-D3(BJ)": 5.74, "r²SCAN-D4": 5.77, "B2GP-PLYP-D3(BJ)": 5.76, "CCSD(T)": 5.83}, {"member": "ZrCpF (X = F)", "ωB97M-V": 5.94, "PBE0-D3(BJ)": 6.07, "r²SCAN-D4": 6.19, "B2GP-PLYP-D3(BJ)": 6.09, "CCSD(T)": 6.15}, {"member": "ZrCpCl (X = Cl)", "ωB97M-V": 6.21, "PBE0-D3(BJ)": 6.31, "r²SCAN-D4": 6.42, "B2GP-PLYP-D3(BJ)": 6.32, "CCSD(T)": 6.39}, {"member": "ZrCpBr (X = Br)", "ωB97M-V": 6.24, "PBE0-D3(BJ)": 6.33, "r²SCAN-D4": 6.43, "B2GP-PLYP-D3(BJ)": 6.33, "CCSD(T)": 6.41}, {"member": "ZrCp(NH2) (X = NH2, amido)", "ωB97M-V": 5.61, "PBE0-D3(BJ)": 5.71, "r²SCAN-D4": 5.82, "B2GP-PLYP-D3(BJ)": 5.72, "CCSD(T)": 5.8}, {"member": "ZrCp(NMe2) (X = NMe2, dimethylamido)", "ωB97M-V": 5.17, "PBE0-D3(BJ)": 5.19, "r²SCAN-D4": 5.22, "B2GP-PLYP-D3(BJ)": 5.16, "CCSD(T)": 5.21}, {"member": "ZrCp(OH) (X = OH, hydroxo)", "ωB97M-V": 5.64, "PBE0-D3(BJ)": 5.78, "r²SCAN-D4": 5.9, "B2GP-PLYP-D3(BJ)": 5.79, "CCSD(T)": 5.86}], "agreement": {"margin": 0.05, "all methods": {"on_each_member's_sign": {"agree": 9, "disagree": 0}, "on_each_pair's_order": {"agree": 30, "disagree": 1, "too_close_to_tell": 5}}, "PBE0-D3(BJ) against ωB97M-V": {"on_each_member's_sign": {"agree": 9, "disagree": 0}, "on_each_pair's_order": {"agree": 30, "disagree": 0, "too_close_to_tell": 6}, "mean_difference": 0.0744, "mean_absolute_difference_as_percent_of_the_mean_size": 1.3, "mean_absolute_difference_in_changes_between_members_as_percent_of_their_mean_size": 12.3}, "r²SCAN-D4 against ωB97M-V": {"on_each_member's_sign": {"agree": 9, "disagree": 0}, "on_each_pair's_order": {"agree": 30, "disagree": 1, "too_close_to_tell": 5}, "mean_difference": 0.158, "mean_absolute_difference_as_percent_of_the_mean_size": 2.7, "mean_absolute_difference_in_changes_between_members_as_percent_of_their_mean_size": 21.6}, "B2GP-PLYP-D3(BJ) against ωB97M-V": {"on_each_member's_sign": {"agree": 9, "disagree": 0}, "on_each_pair's_order": {"agree": 30, "disagree": 0, "too_close_to_tell": 6}, "mean_difference": 0.0756, "mean_absolute_difference_as_percent_of_the_mean_size": 1.4, "mean_absolute_difference_in_changes_between_members_as_percent_of_their_mean_size": 16.0}, "CCSD(T) against ωB97M-V": {"on_each_member's_sign": {"agree": 8, "disagree": 0}, "on_each_pair's_order": {"agree": 23, "disagree": 0, "too_close_to_tell": 5}, "mean_difference": 0.152, "mean_absolute_difference_as_percent_of_the_mean_size": 2.6, "mean_absolute_difference_in_changes_between_members_as_percent_of_their_mean_size": 17.7}}}, {"quantity": "the adiabatic electron affinity, in eV", "methods_and_checks": ["Single points in PySCF, in a triple-zeta basis with diffuse functions (quadruple zeta for CCSD(T)), on ωB97X-D3(BJ) structures, with a shared spin–orbit shift and, unless the value is vertical, zero-point energy. A member may never have been made. Each ion has the lowest form that any start reached. Other isomers weren't searched for, and may lie lower. The check that follows covers only the members that are marked as within it. On 36 measured adiabatic electron affinities of transition metals' compounds (mostly oxides and carbonyls, with only two halides), ωB97M-V is off by a mean of 0.20 eV (9.8%), which passes the limit of 12% that was set beforehand, as do its trends."], "members": [{"member": "ZrCp2 (X = Cp)", "ωB97M-V": 0.27, "PBE0-D3(BJ)": 0.43, "r²SCAN-D4": 0.52, "B2GP-PLYP-D3(BJ)": 0.37}, {"member": "ZrCpH (X = H)", "note": "The methods disagree on the spin of ZrCpH⁻: the doublet is lower in ωB97M-V, by up to 0.03 eV. The relaxed ZrCpH⁻ is taken as the quartet in every method.", "ωB97M-V": 0.45, "PBE0-D3(BJ)": 0.63, "r²SCAN-D4": 0.7, "B2GP-PLYP-D3(BJ)": 0.47, "CCSD(T)": 0.55}, {"member": "ZrCpMe (X = Me)", "note": "The methods disagree on the spin of ZrCpMe⁻: the doublet is lower in ωB97M-V, by up to 0.14 eV. The relaxed ZrCpMe⁻ is taken as the quartet in every method.", "ωB97M-V": 0.38, "PBE0-D3(BJ)": 0.54, "r²SCAN-D4": 0.59, "B2GP-PLYP-D3(BJ)": 0.41, "CCSD(T)": 0.5}, {"member": "ZrCpF (X = F)", "note": "The methods disagree on the spin of ZrCpF⁻: the doublet is lower in ωB97M-V, by up to 0.08 eV. The relaxed ZrCpF⁻ is taken as the quartet in every method.", "ωB97M-V": 0.48, "PBE0-D3(BJ)": 0.63, "r²SCAN-D4": 0.67, "B2GP-PLYP-D3(BJ)": 0.48, "CCSD(T)": 0.57}, {"member": "ZrCpCl (X = Cl)", "note": "The methods disagree on the spin of ZrCpCl⁻: the doublet is lower in ωB97M-V, by up to 0.03 eV. The relaxed ZrCpCl⁻ is taken as the quartet in every method.", "ωB97M-V": 0.68, "PBE0-D3(BJ)": 0.85, "r²SCAN-D4": 0.9, "B2GP-PLYP-D3(BJ)": 0.71, "CCSD(T)": 0.79}, {"member": "ZrCpBr (X = Br)", "note": "The doublet of ZrCpBr⁻ lies too close to its quartet to be sure of its spin.", "ωB97M-V": 0.75, "PBE0-D3(BJ)": 0.91, "r²SCAN-D4": 0.96, "B2GP-PLYP-D3(BJ)": 0.77, "CCSD(T)": 0.86}, {"member": "ZrCp(NH2) (X = NH2, amido)", "note": "The methods disagree on the spin of ZrCp(NH2)⁻: the quartet is lower in PBE0-D3(BJ) and r²SCAN-D4, by up to 0.07 eV. The relaxed ZrCp(NH2)⁻ is taken as the doublet in every method. In the reference determinant of CCSD(T), ZrCp(NH2)⁻ is a mixture of spins (⟨S²⟩ is 0.99, against 0.75 for a pure doublet), which makes CCSD(T) and B2GP-PLYP-D3(BJ) less sure.", "ωB97M-V": 0.39, "PBE0-D3(BJ)": 0.28, "r²SCAN-D4": 0.35, "B2GP-PLYP-D3(BJ)": 0.22, "CCSD(T)": 0.5}, {"member": "ZrCp(NMe2) (X = NMe2, dimethylamido)", "note": "The methods disagree on the spin of ZrCp(NMe2)⁻: the doublet is lower in ωB97M-V, by up to 0.14 eV. The relaxed ZrCp(NMe2)⁻ is taken as the quartet in every method.", "ωB97M-V": 0.22, "PBE0-D3(BJ)": 0.36, "r²SCAN-D4": 0.42, "B2GP-PLYP-D3(BJ)": 0.21, "CCSD(T)": 0.33}, {"member": "ZrCp(OH) (X = OH, hydroxo)", "note": "The methods disagree on the spin of ZrCp(OH)⁻: the doublet is lower in ωB97M-V, by up to 0.18 eV. The relaxed ZrCp(OH)⁻ is taken as the quartet in every method.", "ωB97M-V": 0.2, "PBE0-D3(BJ)": 0.36, "r²SCAN-D4": 0.4, "B2GP-PLYP-D3(BJ)": 0.2, "CCSD(T)": 0.3}], "agreement": {"margin": 0.05, "all methods": {"on_each_member's_sign": {"agree": 9, "disagree": 0}, "on_each_pair's_order": {"agree": 26, "disagree": 3, "too_close_to_tell": 7}}, "PBE0-D3(BJ) against ωB97M-V": {"on_each_member's_sign": {"agree": 9, "disagree": 0}, "on_each_pair's_order": {"agree": 29, "disagree": 3, "too_close_to_tell": 4}, "mean_difference": 0.13, "mean_absolute_difference_as_percent_of_the_mean_size": 36.4, "mean_absolute_difference_in_changes_between_members_as_percent_of_their_mean_size": 31.2}, "r²SCAN-D4 against ωB97M-V": {"on_each_member's_sign": {"agree": 9, "disagree": 0}, "on_each_pair's_order": {"agree": 29, "disagree": 2, "too_close_to_tell": 5}, "mean_difference": 0.188, "mean_absolute_difference_as_percent_of_the_mean_size": 46.3, "mean_absolute_difference_in_changes_between_members_as_percent_of_their_mean_size": 34.2}, "B2GP-PLYP-D3(BJ) against ωB97M-V": {"on_each_member's_sign": {"agree": 9, "disagree": 0}, "on_each_pair's_order": {"agree": 28, "disagree": 1, "too_close_to_tell": 7}, "mean_difference": 0.00222, "mean_absolute_difference_as_percent_of_the_mean_size": 9.9, "mean_absolute_difference_in_changes_between_members_as_percent_of_their_mean_size": 31.4}, "CCSD(T) against ωB97M-V": {"on_each_member's_sign": {"agree": 8, "disagree": 0}, "on_each_pair's_order": {"agree": 23, "disagree": 0, "too_close_to_tell": 5}, "mean_difference": 0.106, "mean_absolute_difference_as_percent_of_the_mean_size": 23.9, "mean_absolute_difference_in_changes_between_members_as_percent_of_their_mean_size": 4.5}}}, {"quantity": "the peak of the total cross section for ionisation by electrons, in Å²", "methods_and_checks": ["The binary-encounter-Bethe (BEB) model, on PySCF's Hartree–Fock orbitals with its threshold moved to DFT's ionisation energy, or on G₀W₀'s levels from ωB97X-D3(BJ). Both have core potentials beyond Ne. On 1 measured peak cross section of a transition metal's compound, BEB on Hartree–Fock's levels is off by 0.30 Å² (2.0%), but that is too few to judge."], "members": [{"member": "ZrCp2 (X = Cp)", "BEB on Hartree–Fock's levels": 27.9, "BEB on G₀W₀'s levels": 32.0}, {"member": "ZrCpH (X = H)", "BEB on Hartree–Fock's levels": 16.7, "BEB on G₀W₀'s levels": 18.7}, {"member": "ZrCpMe (X = Me)", "BEB on Hartree–Fock's levels": 19.7, "BEB on G₀W₀'s levels": 22.3}, {"member": "ZrCpF (X = F)", "BEB on Hartree–Fock's levels": 16.2, "BEB on G₀W₀'s levels": 18.6}, {"member": "ZrCpCl (X = Cl)", "BEB on Hartree–Fock's levels": 18.8, "BEB on G₀W₀'s levels": 21.3}, {"member": "ZrCpBr (X = Br)", "BEB on Hartree–Fock's levels": 19.8, "BEB on G₀W₀'s levels": 22.2}, {"member": "ZrCp(NH2) (X = NH2, amido)", "BEB on Hartree–Fock's levels": 19.1, "BEB on G₀W₀'s levels": 21.9}, {"member": "ZrCp(NMe2) (X = NMe2, dimethylamido)", "BEB on Hartree–Fock's levels": 24.4, "BEB on G₀W₀'s levels": 28.1}, {"member": "ZrCp(OH) (X = OH, hydroxo)", "BEB on Hartree–Fock's levels": 18.0, "BEB on G₀W₀'s levels": 20.6}], "agreement": {"BEB on G₀W₀'s levels against BEB on Hartree–Fock's levels": {"on_each_member's_sign": {"agree": 9, "disagree": 0}, "on_each_pair's_order": {"agree": 35, "disagree": 1}, "mean_difference": 2.79, "mean_absolute_difference_as_percent_of_the_mean_size": 13.9, "mean_absolute_difference_in_changes_between_members_as_percent_of_their_mean_size": 17.7}}}, {"quantity": "the mean static electronic polarisability, in Å³", "methods_and_checks": ["ωB97M-V without its VV10 term, in PySCF, with all electrons in x2c-TZVPPall and diffuse functions. The polarisability is the electronic part alone, from the dipole in small static fields. The check that follows covers only the members that are marked as within it. On 16 measured polarisabilities (of hydrides, halides, three metallocenes and OsO4), ωB97M-V is off by a mean of 0.31 Å³ (3.6%), which passes the limit of 6% that was set beforehand, as do its trends."], "members": [{"member": "ZrCp2 (X = Cp)", "ωB97M-V": 23.1}, {"member": "ZrCpH (X = H)", "ωB97M-V": 18.0}, {"member": "ZrCpMe (X = Me)", "ωB97M-V": 19.9}, {"member": "ZrCpF (X = F)", "ωB97M-V": 16.5}, {"member": "ZrCpCl (X = Cl)", "ωB97M-V": 17.8}, {"member": "ZrCpBr (X = Br)", "ωB97M-V": 18.7}, {"member": "ZrCp(NH2) (X = NH2, amido)", "ωB97M-V": 19.2}, {"member": "ZrCp(NMe2) (X = NMe2, dimethylamido)", "ωB97M-V": 23.3}, {"member": "ZrCp(OH) (X = OH, hydroxo)", "ωB97M-V": 17.8}]}]}